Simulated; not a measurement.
{"formula": "LaPd3Zn9", "space_group": "C2/m", "property": "optical response and colour of a metal", "method": {"name": "r²SCAN", "program": "dft", "known_error": "In our tests on 21 metals, its reflectance near 633 nm missed the measured one by 4 percentage points in the median, but by 19 to 28 in copper, TiN and AuAl₂, and in an earlier test by 38 in VN."}, "notes": ["The spectrum is that of independent particles, without local fields or spin–orbit coupling. The free electrons' damping isn't calculated, but taken as 0.1 eV. The transitions between bands are smeared by 0.1 eV, and their lifetimes, which would smooth peaks and dips, are left out.", "A reflectance is a flat surface's at normal incidence, and the colour is that of its mirror reflection in daylight. They and ε are means over polarisations. The film is free-standing and has that mean ε, and the sunlight is AM1.5G. The sphere is far smaller than the wavelength, and a value for a range is a mean over photon energy.", "r²SCAN misplaces the f levels of La, so the transitions from or to them are unreliable.", "The lowest plasmon is taken as the first energy at which ε₁ rises through zero with an ε₂ under 2, or under 5 if that zero is sharp. The strongest peak of energy loss can lie far higher. Over 8 eV ε₁ often grazes zero, so the plasmon can be many eV wide, and another zero could have counted. Its energy hasn't been tested against measurement."], "values": {"unscreened_plasma_energy_of_free_electrons_eV": 4.47, "least_unscreened_plasma_energy_over_polarisations_eV": 4.18, "polarisation_of_plasmon_and_onset": "in the direction in which the crystal conducts best", "lowest_plasmon_eV": 12.16, "interband_onset_eV": null, "reflectance_percent": {"450 nm": 57, "550 nm": 63, "633 nm": 67, "650 nm": 68}, "permittivity_at_633_nm": {"ε1": -9.9, "ε2": 13}, "interband_ε2": {"0.5 eV": 143, "0.75 eV": 88, "1 eV": 45, "1.25 eV": 26, "1.5 eV": 19, "2 eV": 13, "3 eV": 9.0, "5 eV": 6.2}, "plasmonic_quality_−ε1/ε2_at_633_nm": 0.76, "colour_CIELAB": {"L*": 83, "a*": 0, "b*": 6, "C*": 6}, "sunlight_absorbed_by_an_opaque_piece_percent": 29, "daylight_through_a_10_nm_film_percent": 30, "width_of_hyperbolic_range_eV": 0.0, "absorption_of_a_small_sphere_in_water_um2_per_um3": {"400 to 700 nm": 22, "700 to 1350 nm": 3.5}, "mean_interband_ε2_from_800_to_2500_nm": 58}, "structure": {"cell": {"a": 5.259, "b": 12.62, "c": 6.768, "beta": 111.38}, "sites": [["La", "2a", 0, 0, 0], ["Pd", "2c", 0, 0, 0.5], ["Pd", "4e", 0.25, 0.25, 0], ["Zn", "2d", 0, 0.5, 0.5], ["Zn", "8j", 0.1056, 0.3869, 0.2247], ["Zn", "8j", 0.1583, 0.1791, 0.3491]], "relaxed_in": "r²SCAN", "starting_structure": "a calculated one from the Alexandria database"}, "ground_state": {"method": "r²SCAN", "program": "dft", "energy_above_hull_meV_per_atom": 68, "magnetic_order": "none"}, "notes_on_the_results": {"notes": ["The free electrons' plasma energy is 4.47 eV (4.7 along c, 4.5 along b and 4.2 perpendicular to the bc plane). The plasmon is given for light polarised in the direction in which the crystal conducts best. With the transitions between bands, the lowest plasmon lies at 12.16 eV, where that polarisation's ε₁ rises through zero and ε₂, with the free electrons' part, is 1.2.", "For light polarised in the direction in which the crystal conducts best, the ε₂ of the transitions between bands is already over 1 at 0.3 eV, the lowest energy that is looked at, so no onset is given. A clear window, in which it stays under 1 just above the plasmon, is looked for only where the plasmon lies under 5 eV.", "At 633 nm, by axis, ε is −14 + 11i at 11° from c, −13 + 11i along b and −3.3 + 16i at 11° from a. Depending on the polarisation, the reflectance runs from 55 to 74%, a contrast of 19 points.", "The absorption of a small sphere of it in water has no strong, clear peak between 0.5 and 5 eV, but rises to 85 μm² per μm³ by 5 eV. The sphere's plasmon needs ε₁ near −3.5 and a small ε₂.", "From 3.56 eV to 3.68 eV, ε₁ is negative for one polarisation and positive for another. But to count as hyperbolic it has to be larger in size than ε₂ in both, and no such range is 0.05 eV wide. Within that stretch it comes nearest at 3.64 eV, where ε is −2.9 + 9.6i at 14° from a and 0.17 + 9.1i along b."]}, "run_times": {"this_property": ["r²SCAN single point with independent-particle optics (13 atoms, 375 k-points, 178 bands, k·p interpolation between the k-points): 67 s on 16 vCPUs (AMD EPYC)."]}}